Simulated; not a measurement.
{"formula": "Nb3VTe8", "space_group": "P-6m2", "property": "magnetic moments under pressure", "method": {"name": "r²SCAN+rVV10, from cells of slightly less and more volume with the shape and atoms relaxed, at 0 K", "program": "dft", "known_error": "In our tests of r²SCAN on three strongly magnetic metals, the net moment's fall with pressure was within 12% of the measured one in two of them, but three times too small in YFe₂, and in 29 crystals whose d ln m/d ln V was 1 or more, another meta-GGA found no magnetic order in half, and typically differed by a factor of two in the rest."}, "notes": ["Its molecules, chains or layers are only weakly bound to one another, so the modulus, and any slope per GPa, is rough.", "The values leave out spin–orbit coupling.", "The remaining notes are on the crystal's structure and ground state.", "r²SCAN+rVV10 can give a metal moments that are too large, or that the real one lacks, and can choose the wrong order."], "caution": "The crystal's structure or ground state is in some doubt; see the notes after the results.", "structure": {"cell": {"a": 3.699, "c": 27.41}, "sites": [["Nb", "1a", 0, 0, 0], ["Nb", "2h", "1/3", "2/3", 0.2543], ["V", "1d", "1/3", "2/3", 0.5], ["Te", "2g", 0, 0, 0.4384], ["Te", "2h", "1/3", "2/3", 0.0665], ["Te", "2i", "2/3", "1/3", 0.1875], ["Te", "2i", "2/3", "1/3", 0.3204]], "relaxed_in": "r²SCAN+rVV10", "starting_structure": "a calculated one, made by putting other elements into a structure from the Materials Project or the Crystallography Open Database and relaxing it with the learned potential PET-OMat"}, "values": {"log_moment_slope_with_log_volume": 1.48, "hydrostatic_bulk_modulus_GPa": 29.8}, "ground_state": {"method": "r²SCAN+rVV10", "program": "dft", "energy_above_hull_meV_per_atom": 38, "magnetic_order": "ferromagnetic", "kind_of_order_is_decided_in_this_method": false}, "notes_on_the_results": {"notes": ["With 2% less and more volume (steps of 0.02 in ln V), and the shape and atoms relaxed, in the same magnetic order, the pressure changes by +0.67 and −0.52 GPa, which is a bulk modulus of 29.8 GPa. Each 1% of volume changes a by 0.14% and c by 0.71%.", "The integral of the spin density's size, which is 0.42 μB per atom, changes by −2.68% when squeezed and by +3.24% when stretched, so d ln m/d ln V is 1.48. The net moment changes by −0.062 and +0.082 μB per formula unit.", "The remaining notes are on the crystal's structure and ground state.", "The magnetic order is undecided, since the lowest states are too close to rank with confidence."]}, "run_times": {"this_property": ["r²SCAN+rVV10 relaxation in a fixed cell, 7 runs (12 atoms, 338 k-points, spin-polarised): from 43 s to 1.9 min (both of those: 3 steps) on 16 vCPUs (AMD EPYC), summing to 7.8 min."]}}